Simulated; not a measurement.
{"formula": "Zr6CoP2", "space_group": "P-62m", "property": "optical response and colour of a metal", "method": {"name": "r²SCAN", "program": "dft", "known_error": "In our tests on 21 metals, its reflectance near 633 nm missed the measured one by 4 percentage points in the median, but by 19 to 28 in copper, TiN and AuAl₂, and in an earlier test by 38 in VN."}, "notes": ["The spectrum is that of independent particles, without local fields or spin–orbit coupling. The free electrons' damping isn't calculated, but taken as 0.1 eV. The transitions between bands are smeared by 0.1 eV, and their lifetimes, which would smooth peaks and dips, are left out.", "A reflectance is a flat surface's at normal incidence, and the colour is that of its mirror reflection in daylight. They and ε are means over polarisations. The film is free-standing and has that mean ε, and the sunlight is AM1.5G. The sphere is far smaller than the wavelength, and a value for a range is a mean over photon energy.", "The lowest plasmon is taken as the first energy at which ε₁ rises through zero with an ε₂ under 2, or under 5 if that zero is sharp. The strongest peak of energy loss can lie far higher. Over 8 eV ε₁ often grazes zero, so the plasmon can be many eV wide, and another zero could have counted. Its energy hasn't been tested against measurement.", "The remaining notes are on the crystal's structure and ground state.", "r²SCAN puts the magnetic metals Cr, Fe and Co too low in energy beside many of their compounds, so one that has been made can seem unstable, most of all where that element is among its competing phases."], "structure": {"cell": {"a": 7.36, "c": 3.557}, "sites": [["Zr", "3f", 0.4179, 0, 0], ["Zr", "3g", 0.7504, 0, 0.5], ["Co", "1a", 0, 0, 0], ["P", "2d", "1/3", "2/3", 0.5]], "relaxed_in": "r²SCAN", "starting_structure": "a calculated one from the Alexandria database"}, "values": {"unscreened_plasma_energy_of_free_electrons_eV": 3.19, "least_unscreened_plasma_energy_over_polarisations_eV": 2.3, "polarisation_of_plasmon_and_onset": "along c", "lowest_plasmon_eV": 17.99, "interband_onset_eV": null, "reflectance_percent": {"450 nm": 52, "550 nm": 55, "633 nm": 55, "650 nm": 56}, "permittivity_at_633_nm": {"ε1": -0.5, "ε2": 20}, "interband_ε2": {"0.5 eV": 73, "0.75 eV": 48, "1 eV": 33, "1.25 eV": 35, "1.5 eV": 34, "2 eV": 20, "3 eV": 13, "5 eV": 12}, "plasmonic_quality_−ε1/ε2_at_633_nm": 0.02, "colour_CIELAB": {"L*": 79, "a*": -1, "b*": 3, "C*": 3}, "sunlight_absorbed_by_an_opaque_piece_percent": 42, "daylight_through_a_10_nm_film_percent": 22, "width_of_hyperbolic_range_eV": 0.0, "absorption_of_a_small_sphere_in_water_um2_per_um3": {"400 to 700 nm": 15, "700 to 1350 nm": 4.2}, "mean_interband_ε2_from_800_to_2500_nm": 42}, "ground_state": {"method": "r²SCAN", "program": "dft", "energy_above_hull_meV_per_atom": 49, "magnetic_order": "none"}, "notes_on_the_results": {"notes": ["The free electrons' plasma energy is 3.19 eV (2.3 across c and 4.5 along c). The plasmon is given for light polarised along c, where the crystal conducts best. That polarisation's ε₁ first rises through zero at 0.99 eV, but with an ε₂ of 37 that is too damped to count as a plasmon. The lowest zero that is sharp, or has little loss, is the plasmon at 17.99 eV.", "For light polarised along c, the ε₂ of the transitions between bands is already over 1 at 0.3 eV, the lowest energy that is looked at, so no onset is given. A clear window, in which it stays under 1 just above the plasmon, is looked for only where the plasmon lies under 5 eV.", "At 633 nm, by axis, ε is 2.4 + 19i across c and −6.4 + 22i along c. Depending on the polarisation, it reflects 51% across c and 61% along c, a contrast of 10 points.", "The absorption of a small sphere of it in water has no strong, clear peak between 0.5 and 5 eV, but rises to 46 μm² per μm³ by 5 eV. The sphere's plasmon needs ε₁ near −3.5 and a small ε₂.", "From 1.84 eV to 2.65 eV, ε₁ is negative for one polarisation and positive for another, and that is the widest of several such stretches. But to count as hyperbolic it has to be larger in size than ε₂ in both, and no such range is 0.05 eV wide. Within that stretch it comes nearest at 2.08 eV, where ε is 4.5 + 20i across c and −6.1 + 22i along c."]}, "run_times": {"this_property": ["r²SCAN single point with independent-particle optics (9 atoms, 432 k-points, 136 bands, k·p interpolation between the k-points): 90 s on 4 vCPUs (AMD EPYC)."]}}